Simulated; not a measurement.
{"formula": "Al2SbAs", "space_group": "I-42d", "property": "shifts of the vibrations at Γ with pressure", "method": {"name": "harmonic modes at Γ, from force constants by displacements in r²SCAN+rVV10, in cells with 2% less and more volume, with the shape and atoms relaxed", "program": "The DFT code, with our own scripts for the modes and their slopes", "known_error": "In our tests on 14 insulators without moments, half of 62 measured slopes, all under 10 cm⁻¹ per GPa, were met within 0.4, and nine in ten within 1.1."}, "notes": ["A Grüneisen parameter is −d ln ν/d ln V, and a slope is that times the frequency over the bulk modulus, both at zero pressure and 0 K.", "In our tests, two codes' Grüneisen parameters differed by up to 0.15 for lines above 170 cm⁻¹, and mostly by up to 0.4 for those from 90 to 150, and none under 90 was compared. For a line near 90 cm⁻¹ that pressure softens fast, they were −5.9 and −4.4.", "Polar modes are taken at their transverse frequencies.", "The values leave out spin–orbit coupling.", "The remaining notes are on the crystal's structure and ground state.", "The gap in r²SCAN+rVV10 is typically 20 to 30% too narrow, by our tests.", "With spin–orbit coupling a gap in r²SCAN+rVV10 is usually too narrow, so it needn't be nearer the real one than the gap without."], "structure": {"cell": {"a": 5.914, "c": 11.784}, "sites": [["Al", "8d", 0.2763, 0.25, 0.125], ["Sb", "4a", 0, 0, 0], ["As", "4b", 0, 0, 0.5]], "relaxed_in": "r²SCAN+rVV10", "starting_structure": "a calculated one from the Alexandria database"}, "values": {"highest_mode_slope_cm-1_per_GPa": 5.7, "highest_mode_gruneisen_parameter": 1.03, "least_gruneisen_parameter_of_modes_from_50_cm-1": -1.4, "modes": [{"frequency_cm-1": 82, "symmetry": "E", "allowed_in": "Raman and infrared", "gruneisen_parameter": -1.4, "slope_cm-1_per_GPa": -1.8, "kinetic_energy_and_motion": "Sb 64%, Al 20%, As 16%"}, {"frequency_cm-1": 110, "symmetry": "B1", "allowed_in": "Raman", "gruneisen_parameter": -0.2, "slope_cm-1_per_GPa": -0.4, "kinetic_energy_and_motion": "Sb 72%, As 15%"}, {"frequency_cm-1": 114, "symmetry": "E", "allowed_in": "Raman and infrared", "gruneisen_parameter": -0.6, "slope_cm-1_per_GPa": -0.9, "kinetic_energy_and_motion": "As 49%, Al 27%, Sb 24%"}, {"frequency_cm-1": 115, "symmetry": "B2", "allowed_in": "Raman and infrared", "gruneisen_parameter": -0.4, "slope_cm-1_per_GPa": -0.6, "kinetic_energy_and_motion": "As 45%, Sb 37%, Al 18%"}, {"frequency_cm-1": 171, "symmetry": "E", "allowed_in": "Raman and infrared", "gruneisen_parameter": 1.18, "slope_cm-1_per_GPa": 3.0, "kinetic_energy_and_motion": "As 62%, Sb 36%"}, {"frequency_cm-1": 193, "symmetry": "B1", "allowed_in": "Raman", "gruneisen_parameter": 1.01, "slope_cm-1_per_GPa": 2.9, "kinetic_energy_and_motion": "As 73%, Sb 23%"}, {"frequency_cm-1": 299, "symmetry": "E", "allowed_in": "Raman and infrared", "gruneisen_parameter": 1.46, "slope_cm-1_per_GPa": 6.5, "kinetic_energy_and_motion": "Al 80%, Sb 19%"}, {"frequency_cm-1": 315, "symmetry": "B2", "allowed_in": "Raman and infrared", "gruneisen_parameter": 1.27, "slope_cm-1_per_GPa": 6.0, "kinetic_energy_and_motion": "Al 86%"}, {"frequency_cm-1": 318, "symmetry": "A1", "allowed_in": "Raman", "gruneisen_parameter": 1.12, "slope_cm-1_per_GPa": 5.3, "kinetic_energy_and_motion": "Al 100%"}, {"frequency_cm-1": 319, "symmetry": "A2", "allowed_in": "neither Raman nor infrared", "gruneisen_parameter": 1.07, "slope_cm-1_per_GPa": 5.2, "kinetic_energy_and_motion": "Al 100%"}, {"frequency_cm-1": 320, "symmetry": "E", "allowed_in": "Raman and infrared", "gruneisen_parameter": 1.64, "slope_cm-1_per_GPa": 7.9, "kinetic_energy_and_motion": "Al 75%, As 19%; stretches Al–As"}, {"frequency_cm-1": 323, "symmetry": "B1", "allowed_in": "Raman", "gruneisen_parameter": 1.57, "slope_cm-1_per_GPa": 7.6, "kinetic_energy_and_motion": "Al 82%; stretches Al–As"}, {"frequency_cm-1": 342, "symmetry": "E", "allowed_in": "Raman and infrared", "gruneisen_parameter": 1.3, "slope_cm-1_per_GPa": 6.7, "kinetic_energy_and_motion": "Al 74%, As 22%; stretches Al–As"}, {"frequency_cm-1": 346, "symmetry": "B2", "allowed_in": "Raman and infrared", "gruneisen_parameter": 1.45, "slope_cm-1_per_GPa": 7.5, "kinetic_energy_and_motion": "Al 74%, As 25%; stretches Al–As"}, {"frequency_cm-1": 369, "symmetry": "A2", "allowed_in": "neither Raman nor infrared", "gruneisen_parameter": 1.03, "slope_cm-1_per_GPa": 5.7, "kinetic_energy_and_motion": "Al 100%; stretches Al–As"}], "bulk_modulus_GPa": 66, "percent_change_of_axes_for_1_percent_of_volume": {"a": 0.34, "c": 0.33}}, "ground_state": {"method": "r²SCAN+rVV10", "program": "dft", "energy_above_hull_meV_per_atom": 18, "magnetic_order": "none"}, "notes_on_the_results": {"notes": ["A separate calculation of its harmonic spectrum, by frozen waves, found no imaginary mode at its own wavevectors."]}, "run_times": {"this_property": ["r²SCAN+rVV10 relaxation in a fixed cell, 5 runs (8 atoms, 200 k-points): from 4 s (1 step) to 8 s (2 steps) on 16 vCPUs (AMD EPYC), summing to 32 s.", "r²SCAN+rVV10 finite-difference Γ-point phonons with their ground state, 3 runs (8 atoms, 75 k-points): 24 to 31 s each on 16 vCPUs (AMD EPYC), summing to 82 s.", "Together these used 30 vCPU-minutes."]}}